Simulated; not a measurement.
{"formula": "Ti2MoSn", "space_group": "P4/mmm", "property": "optical response and colour of a metal", "method": {"name": "r²SCAN", "program": "dft", "known_error": "In our tests on 21 metals, its reflectance near 633 nm missed the measured one by 4 percentage points in the median, but by 19 to 28 in copper, TiN and AuAl₂, and in an earlier test by 38 in VN."}, "notes": ["The spectrum is that of independent particles, without local fields or spin–orbit coupling. The free electrons' damping isn't calculated, but taken as 0.1 eV. The transitions between bands are smeared by 0.1 eV, and their lifetimes, which would smooth peaks and dips, are left out.", "A reflectance is a flat surface's at normal incidence, and the colour is that of its mirror reflection in daylight. They and ε are means over polarisations. The film is free-standing and has that mean ε, and the sunlight is AM1.5G. The sphere is far smaller than the wavelength, and a value for a range is a mean over photon energy. The dip is the lowest clear local minimum from 390 to 750 nm, and its place is only rough.", "The lowest plasmon is taken as the first energy at which ε₁ rises through zero with an ε₂ under 2, or under 5 if that zero is sharp. The strongest peak of energy loss can lie far higher. Over 8 eV ε₁ often grazes zero, so the plasmon can be many eV wide, and another zero could have counted. Its energy hasn't been tested against measurement."], "values": {"unscreened_plasma_energy_of_free_electrons_eV": 3.36, "least_unscreened_plasma_energy_over_polarisations_eV": 3.23, "polarisation_of_plasmon_and_onset": "along c", "lowest_plasmon_eV": 14.8, "interband_onset_eV": null, "reflectance_percent": {"450 nm": 51, "550 nm": 55, "633 nm": 58, "650 nm": 58}, "permittivity_at_633_nm": {"ε1": 9.3, "ε2": 33}, "dip_in_reflectance": {"wavelength_nm": 460, "reflectance_percent": 51}, "interband_ε2": {"0.5 eV": 38, "0.75 eV": 32, "1 eV": 29, "1.25 eV": 26, "1.5 eV": 27, "2 eV": 32, "3 eV": 24, "5 eV": 12}, "colour_CIELAB": {"L*": 79, "a*": 1, "b*": 4, "C*": 4}, "sunlight_absorbed_by_an_opaque_piece_percent": 44, "daylight_through_a_10_nm_film_percent": 16, "width_of_hyperbolic_range_eV": 0.0, "absorption_of_a_small_sphere_in_water_um2_per_um3": {"400 to 700 nm": 9.3, "700 to 1350 nm": 3.5}, "mean_interband_ε2_from_800_to_2500_nm": 30}, "structure": {"cell": {"a": 3.357, "c": 6.122}, "sites": [["Ti", "2g", 0, 0, 0.2269], ["Mo", "1c", 0.5, 0.5, 0], ["Sn", "1d", 0.5, 0.5, 0.5]], "relaxed_in": "r²SCAN", "starting_structure": "a calculated one from the Open Quantum Materials Database"}, "ground_state": {"method": "r²SCAN", "program": "dft", "energy_above_hull_meV_per_atom": 36, "magnetic_order": "none"}, "notes_on_the_results": {"notes": ["The free electrons' plasma energy is 3.36 eV (3.2 across c and 3.6 along c). The plasmon is given for light polarised along c, where the crystal conducts best. That polarisation's ε₁ first rises through zero at 0.58 eV, but with an ε₂ of 21 that is too damped to count as a plasmon. The lowest zero that is sharp, or has little loss, is the plasmon at 14.80 eV.", "Up to 8 eV, the mean ε₂ of the transitions between bands has a local peak of 33 at 1.9 eV. For light polarised along c, the ε₂ of the transitions between bands is already over 1 at 0.3 eV, the lowest energy that is looked at, so no onset is given. A clear window, in which it stays under 1 just above the plasmon, is looked for only where the plasmon lies under 5 eV.", "At 633 nm, depending on the polarisation, it reflects 57% across c and 60% along c, a contrast of 3 points.", "The absorption of a small sphere of it in water has no strong, clear peak between 0.5 and 5 eV, but rises to 45 μm² per μm³ by 5 eV. The sphere's plasmon needs ε₁ near −3.5 and a small ε₂.", "From 3.19 eV to 3.48 eV, ε₁ is negative for one polarisation and positive for another, and that is the widest of several such stretches. But to count as hyperbolic it has to be larger in size than ε₂ in both, and no such range is 0.05 eV wide. Within that stretch it comes nearest at 3.38 eV, where ε is −1.4 + 21i across c and 1.7 + 26i along c.", "The remaining notes are on the crystal's structure and ground state.", "The crystal lies 36 meV per atom above another structure of this formula, one built by analogy with a form of Ti₂NbSn, in space group Cmcm."]}, "run_times": {"this_property": ["r²SCAN single point with independent-particle optics (4 atoms, 810 k-points, 37 empty bands, k·p interpolation between the k-points): 4.8 min on 4 vCPUs (AMD EPYC)."]}}